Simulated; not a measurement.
{"formula": "Au4Bi", "space_group": "Imma", "property": "Bader charges", "method": {"name": "r²SCAN, with Bader's analysis of the density", "program": "our DFT code", "known_error": "In our tests on over 100 crystals, our DFT code's and VASP's mean charges of an element differed by 0.01 e in the median, and by about 0.3 e at most, in perchlorates, where our DFT code's match a calculation with all the electrons."}, "notes": ["Sites are numbered by element in the order of the structure's list, and are given only where an element's atoms differ by 0.05 e or more.", "A Bader charge is not an oxidation state: in a salt it's usually smaller, and in an alloy it also counts how the atoms share the space.", "Our own script averages the atoms' charges, and gives any maximum of the density on a bond between two like atoms of a non-metal or metalloid to those atoms.", "Electrons between the atoms, as in an electride, count as an atom's unless the density has a maximum there.", "The values leave out spin–orbit coupling."], "caution": "The crystal's structure or ground state is in some doubt; see the notes after the results.", "values": {"mean_charges_e": {"Au": -0.19, "Bi": 0.77}, "charges_of_unlike_sites_e": {"Au1": -0.26, "Au2": -0.2, "Au3": -0.15}, "mean_basin_volumes_Å3": {"Au": 19.9, "Bi": 21.2}}, "structure": {"cell": {"a": 4.805, "b": 5.894, "c": 14.223}, "sites": [["Au", "4a", 0, 0, 0], ["Au", "4e", 0, 0.25, 0.3692], ["Au", "8h", 0, -0.0008, 0.8045], ["Bi", "4e", 0, 0.25, 0.586]], "relaxed_in": "r²SCAN", "starting_structure": "a calculated one from the Alexandria database"}, "ground_state": {"method": "r²SCAN", "program": "our DFT code", "energy_above_hull_meV_per_atom": 86, "magnetic_order": "none"}, "notes_on_the_results": {"notes": ["The remaining notes are on the crystal's structure and ground state.", "Started from a learned potential's guess instead, DFT relaxes the crystal into another form, with space group Imma and 20.60 Å³ per atom, which is 34 meV per atom lower, and which the energy above the hull doesn't count."]}, "run_times": {"this_property": ["Our DFT code, r²SCAN single point with Bader charges (10 atoms, 480 k-points): 24 s on 4 vCPUs (AMD EPYC)."]}}